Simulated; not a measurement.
{"formula": "Pd6Ag2BP", "space_group": "R-3", "property": "orbital make-up of the electronic states", "method": {"name": "r²SCAN, with Löwdin's projections of the states", "program": "our DFT code", "known_error": "In our tests on 61 crystals, our DFT code and VASP agreed within 0.05 eV on a centre and 1 point on a share nine times in ten, but another choice of orbitals often changes a share by 10 to 60% of itself, and typically moves a centre by 0.1 eV, or by 0.3 for an early metal's d and 0.7 for a metal's p."}, "notes": ["Our DFT code projects the states on free atoms' orbitals, made orthogonal by Löwdin's method, and our own script averages over energy, so counts and shares are approximate.", "A shell's centre is the mean energy of the middle 80% of its filled states, over all its element's atoms, and its marks are the means around their 10% and 90% points. Its count includes its share of the bonds, so a formally empty shell has one too.", "Energies are from the Fermi level, and states are counted down to −12 eV, or −17 for B 2p and P 3p. A shell may have gaps between its marks, so its centre is a mean and needn't be a level. Weight in a distant band can pull a mark far out, and the centre too.", "Densities of states are of both spins, and are converged to about 5%, except beside narrow peaks and in dips. Those at the Fermi level are averaged over about 0.1 eV, so beside a steep edge they take in its tail.", "The rest of the states lies in shells that aren't named, such as most elements' outer s, or in no orbital, as between the atoms. Most metals' empty p shells aren't projected on, so their neighbours' counts and shares take in part of that weight."], "caution": "The crystal's structure or ground state is in some doubt; see the notes after the results.", "values": {"filled_shells": {"Pd 4d": {"electrons_per_atom": 9.3, "centre_eV": -3.01, "lower_mark_eV": -5.4, "upper_mark_eV": -1.4}, "Ag 4d": {"electrons_per_atom": 9.8, "centre_eV": -4.36, "lower_mark_eV": -5.3, "upper_mark_eV": -2.4}, "B 2p": {"electrons_per_atom": 2.3, "centre_eV": -4.71, "lower_mark_eV": -6.6, "upper_mark_eV": -1.2}, "P 3p": {"electrons_per_atom": 3.6, "centre_eV": -5.0, "lower_mark_eV": -6.7, "upper_mark_eV": -0.9}}, "states_at_the_fermi_level_per_eV_per_atom": 0.24, "mean_states_per_eV_per_atom_in_ranges_from_the_fermi_level": {"−1.5 to 0 eV": 0.65, "−0.3 to 0 eV": 0.22, "0 to 0.3 eV": 0.24, "0 to 1.5 eV": 0.3}, "shares_at_the_fermi_level_percent": {"Pd 4d": 48, "P 3p": 15, "B 2p": 9, "Ag 4d": 3, "the rest": 26}, "states_at_the_fermi_level_per_eV_per_atom_of_its_element": {"Pd 4d": 0.19, "Ag 4d": 0.033, "B 2p": 0.21, "P 3p": 0.35}}, "structure": {"cell": {"a": 6.437, "c": 12.684}, "sites": [["Pd", "18f", 0.0509, 0.4393, 0.7648], ["Ag", "6c", 0, 0, 0.2878], ["B", "3a", 0, 0, 0], ["P", "3b", 0, 0, 0.5]], "relaxed_in": "r²SCAN", "starting_structure": "a calculated one from the Alexandria database"}, "ground_state": {"method": "r²SCAN", "program": "our DFT code", "energy_above_hull_meV_per_atom": 59, "magnetic_order": "none"}, "notes_on_the_results": {"notes": ["Within 1.5 eV of the Fermi level the density of states, per eV and atom and averaged over about 0.1 eV, is highest (2.14) at the lower end of that range. Within 1.5 eV of the Fermi level it is lowest (0.19) at +1.35 eV.", "The remaining notes are on the crystal's structure and ground state.", "The crystal's relaxation moved far from the starting structure.", "The crystal's relaxation began in space group P-1 with 10 atoms in the primitive cell, and ended within 0.03 Å of the higher symmetry of space group R-3."]}, "run_times": {"this_property": ["Our DFT code, r²SCAN single point with density of states (10 atoms, 7×7×7 k-mesh, 13×13×13 k-mesh for the density of states): 83 s on 16 vCPUs (AMD EPYC)."]}}